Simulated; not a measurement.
{"formula": "Li2PaTaO6", "space_group": "P2_1/c", "property": "Bader charges", "method": {"name": "r²SCAN, with Bader's analysis of the density", "program": "our DFT code", "known_error": "In our tests on over 100 crystals, our DFT code's and VASP's mean charges of an element differed by 0.01 e in the median, and by about 0.3 e at most, in perchlorates, where our DFT code's match a calculation with all the electrons."}, "notes": ["A Bader charge is not an oxidation state: in a salt it's usually smaller, and in an alloy it also counts how the atoms share the space.", "Our own script averages the atoms' charges, and gives any maximum of the density on a bond between two like atoms of a non-metal or metalloid to those atoms.", "The values leave out spin–orbit coupling.", "The remaining notes are on the crystal's structure and ground state.", "Few compounds of Pa have been made, so a missing competing phase is likelier than usual.", "Where empty 5f levels set the gap, that in r²SCAN can be far narrower than a hybrid functional's, and we haven't tested it against measurement.", "With spin–orbit coupling a gap in r²SCAN is usually too narrow, so it needn't be nearer the real one than the gap without."], "structure": {"cell": {"a": 5.323, "b": 5.684, "c": 9.492, "beta": 124.06}, "sites": [["Li", "4e", 0.2436, 0.0276, 0.7462], ["Pa", "2a", 0, 0, 0], ["Ta", "2d", 0.5, 0, 0.5], ["O", "4e", 0.1337, 0.536, 0.7632], ["O", "4e", 0.2549, 0.1756, 0.564], ["O", "4e", 0.401, 0.699, 0.5655]], "relaxed_in": "r²SCAN", "starting_structure": "a calculated one from the Alexandria database"}, "values": {"mean_charges_e": {"Li": 0.91, "Pa": 3.0, "Ta": 3.05, "O": -1.31}, "mean_basin_volumes_Å3": {"Li": 3.4, "Pa": 15.6, "Ta": 9.0, "O": 14.6}}, "ground_state": {"method": "r²SCAN", "program": "our DFT code", "energy_above_hull_meV_per_atom": 66, "magnetic_order": "none"}, "run_times": {"this_property": ["Our DFT code, r²SCAN single point with Bader charges (20 atoms, 168 k-points): 15 s on 16 vCPUs (Intel Xeon)."]}}